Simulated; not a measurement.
{"formula": "Mg4In2Bi", "space_group": "Cmcm", "property": "optical response and colour of a metal", "method": {"name": "r²SCAN", "program": "dft", "known_error": "In our tests on 21 metals, its reflectance near 633 nm missed the measured one by 4 percentage points in the median, but by 19 to 28 in copper, TiN and AuAl₂, and in an earlier test by 38 in VN."}, "notes": ["The spectrum is that of independent particles, without local fields or spin–orbit coupling. The free electrons' damping isn't calculated, but taken as 0.1 eV. The transitions between bands are smeared by 0.1 eV, and their lifetimes, which would smooth peaks and dips, are left out.", "A reflectance is a flat surface's at normal incidence, and the colour is that of its mirror reflection in daylight. They and ε are means over polarisations. The film is free-standing and has that mean ε, and the sunlight is AM1.5G. The sphere is far smaller than the wavelength, and a value for a range is a mean over photon energy.", "The lowest plasmon is taken as the first energy at which ε₁ rises through zero with an ε₂ under 2, or under 5 if that zero is sharp. The strongest peak of energy loss can lie far higher. Over 8 eV ε₁ often grazes zero, so the plasmon can be many eV wide, and another zero could have counted. Its energy hasn't been tested against measurement."], "values": {"unscreened_plasma_energy_of_free_electrons_eV": 4.9, "least_unscreened_plasma_energy_over_polarisations_eV": 3.34, "polarisation_of_plasmon_and_onset": "along a", "lowest_plasmon_eV": 11.51, "interband_onset_eV": null, "reflectance_percent": {"450 nm": 72, "550 nm": 69, "633 nm": 69, "650 nm": 69}, "permittivity_at_633_nm": {"ε1": -11, "ε2": 29}, "interband_ε2": {"0.5 eV": 67, "0.75 eV": 58, "1 eV": 42, "1.25 eV": 42, "1.5 eV": 37, "2 eV": 28, "3 eV": 13, "5 eV": 2.3}, "plasmonic_quality_−ε1/ε2_at_633_nm": 0.39, "colour_CIELAB": {"L*": 87, "a*": 1, "b*": -2, "C*": 2}, "sunlight_absorbed_by_an_opaque_piece_percent": 30, "daylight_through_a_10_nm_film_percent": 15, "width_of_hyperbolic_range_eV": 0.0, "absorption_of_a_small_sphere_in_water_um2_per_um3": {"400 to 700 nm": 9.5, "700 to 1350 nm": 2.9}, "mean_interband_ε2_from_800_to_2500_nm": 48}, "structure": {"cell": {"a": 3.443, "b": 13.707, "c": 14.947}, "sites": [["Mg", "4a", 0, 0, 0], ["Mg", "4c", 0, 0.3361, 0.25], ["Mg", "8f", 0, 0.3289, 0.6442], ["In", "8f", 0, 0.3276, 0.0537], ["Bi", "4c", 0, 0.0269, 0.25]], "relaxed_in": "r²SCAN", "starting_structure": "a calculated one from the Alexandria database"}, "ground_state": {"method": "r²SCAN", "program": "dft", "energy_above_hull_meV_per_atom": 127, "magnetic_order": "none"}, "notes_on_the_results": {"notes": ["The free electrons' plasma energy is 4.90 eV (6.4 along a, 3.3 along b and 4.4 along c). The plasmon is given for light polarised along a, where the crystal conducts best. With the transitions between bands, the lowest plasmon lies at 11.51 eV, where that polarisation's ε₁ rises through zero and ε₂, with the free electrons' part, is 0.17.", "For light polarised along a, the ε₂ of the transitions between bands is already over 1 at 0.3 eV, the lowest energy that is looked at, so no onset is given. A clear window, in which it stays under 1 just above the plasmon, is looked for only where the plasmon lies under 5 eV.", "At 633 nm, by axis, ε is −21 + 21i along a, −3.8 + 35i along b and −8.5 + 30i along c. Depending on the polarisation, it reflects 76% along a, 64% along b and 65% along c, a contrast of 12 points.", "The absorption of a small sphere of it in water has no strong, clear peak between 0.5 and 5 eV, but rises to 123 μm² per μm³ by 5 eV. The sphere's plasmon needs ε₁ near −3.5 and a small ε₂.", "From 0.50 eV to 1.65 eV, ε₁ is negative for one polarisation and positive for another. But to count as hyperbolic it has to be larger in size than ε₂ in both, and no such range is 0.05 eV wide. Within that stretch it comes nearest at 0.91 eV, where ε is −80 + 64i along a, 27 + 41i along b and 3.1 + 38i along c."]}, "run_times": {"this_property": ["r²SCAN single point with independent-particle optics (14 atoms, 225 k-points, 183 bands, k·p interpolation between the k-points): 2.1 min on 16 vCPUs (AMD EPYC)."]}}